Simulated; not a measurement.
{"formula": "CsI", "space_group": "Pm-3m", "property": "the thermal expansion, the Grüneisen parameter, and the volume and bulk modulus when warm", "method": {"name": "quasi-harmonic phonons, starting from the crystal as relaxed in r²SCAN+rVV10", "program": "The DFT code; the learned potential PET-OMAD; the learned potential PET-MAD; the learned potential PET-OMat", "settings": {"functional": "PBEsol", "axes": false}, "run_in": "PBEsol", "by_quantity": ["bulk modulus: PBEsol, Reuss's bound at 300 K, on the crystal relaxed again in that", "Grüneisen parameter, linear thermal expansion: PBEsol, quasi-harmonic to first order, at 300 K, on the crystal relaxed again in that", "heat capacity: PBEsol, quasi-harmonic to first order, at constant pressure, with the electrons' part, if any, at 300 K, on the crystal relaxed again in that"], "in_general": "Phonons at a few wavevectors are calculated with the crystal pulled and pushed, after relaxing it in the chosen functional. Grüneisen's relation gives the expansion, at the volume of 0 K. Further anharmonicity and magnetic disorder are left out. For 50 simple crystals at 300 K, PBEsol and r²SCAN were typically 5–10% off measurement, and one time in ten a quarter off (Adachi, 2009; Corruccini and Gniewek, 1961; others). The DFT code gives the forces and stresses. Our own scripts take the compliance and the phonons by finite differences, and sum over the modes. Learned potentials, on structures that they relaxed, usually guide the choice of wavevectors and swelling.", "caveats": ["Learned potentials only chose its wavevectors and screened its stability.", "Here the full approximation takes each frequency as a straight line in the strain. In our test on seven cubic crystals, a fifth to a third of its rise over the first-order value came from that simplification.", "This first-order formula was chosen here over the full quasi-harmonic one because it matched measured expansions better, and this crystal may have been among those compared."]}, "caution": "Some of these results are doubtful; see the notes after them.", "structure": {"cell": {"a": 4.537}, "sites": [["Cs", "1a", 0, 0, 0], ["I", "1b", 0.5, 0.5, 0.5]], "relaxed_in": "r²SCAN+rVV10", "starting_structure": "a measured one from the Crystallography Open Database"}, "values": {"mean_linear_thermal_expansion_at_300_K_by_PBEsol_in_10⁻⁶/K": 53.1, "mean_linear_thermal_expansion_from_300_to_1000_K_by_PBEsol_in_10⁻⁶/K": null, "mean_Grüneisen_parameter_at_300_K_by_PBEsol": 2.22, "thermal_pressure_coefficient_at_300_K_by_PBEsol_in_MPa/K": 1.99, "Reuss_bulk_modulus_at_300_K_by_PBEsol_in_GPa": "10.1 (and 12.8 at 0 K without vibrations)", "heat_capacity_at_constant_pressure_at_300_K_by_PBEsol_in_J/(K·mol_of_atoms)": 27.5, "volume_at_300_K_with_vibrations_by_PBEsol_in_Å³_per_atom": "48.05 (and 45.79 without them)", "mean_linear_thermal_expansion_at_300_K_in_the_full_quasi-harmonic_approximation_by_PBEsol_in_10⁻⁶/K": null, "share_of_the_positive_part_of_the_expansion_at_300_K_that_modes_with_a_negative_Grüneisen_parameter_cancel_by_PBEsol_in_%": 0}, "notes_on_the_results": {"notes": ["Thermal expansion, quasi-harmonic to first order, in the DFT code with PBEsol, after relaxing the crystal again in that method, to 45.79 Å³ per atom. The phonons are frozen waves at 5 special wavevectors, in supercells of up to 8 atoms, with the crystal pulled and pushed by up to 0.8%. The wavevectors were chosen by the learned potentials PET-OMAD and PET-MAD, which give 54.4 and 45.3 × 10⁻⁶/K for the mean coefficient, on structures that the potentials relaxed and DFT didn't. In our tests such a set typically missed a denser one's mean coefficient by 1%, and one time in ten by 4%.", "At 300 K the mean linear coefficient is 53.1 × 10⁻⁶/K. The mean coefficient is 51.1 at 100 K and 52.8 at 200 K. By 400 K its mean length has changed by over 1.7%, beyond which this first-order theory isn't trusted. At face value, and if the crystal stays solid, it gives 53.2 at 400 K, 53.3 at 500 K, 53.3 at 700 K, 53.4 at 1000 K, 53.4 at 1300 K and an average of 53.3 from 300 to 1000 K, which isn't counted as a result. The modes and the stiffness are kept as at 0 K, so a real crystal's coefficient usually rises further when hot.", "At 300 K the coefficient is the mean Grüneisen parameter, 2.22, times the heat capacity, 0.90 J/(K cm³), over three times the bulk modulus, 12.5 GPa by Reuss's bound, all at the volume that zero-point motion gives at 0 K. The first two multiply to the thermal pressure coefficient, by which the pressure rises at fixed volume: 1.99 MPa/K. The full quasi-harmonic approximation, which lets the crystal soften as it swells, gives 109 × 10⁻⁶/K, which differs by over 15%, and so isn't counted as a result. In our test on alkali halides it was, in PBEsol, 30 to 60% above measurement, and in r²SCAN 10 to 25%, while the first-order value was within 10% in both. Here the full approximation takes each frequency as a straight line in the strain. In our test on seven cubic crystals, a fifth to a third of its rise over the first-order value came from that simplification.", "The lowest third of the modes, at 35 cm⁻¹ on average and with 65% of their kinetic energy on Cs, have a Grüneisen parameter of 2.25, and add 18.0 × 10⁻⁶/K to the mean coefficient. For the middle third (48 cm⁻¹, 57% on I) those are 2.04 and 16.2, and for the highest (64 cm⁻¹, 58% on I) 2.38 and 18.9. In our test, a finer set of wavevectors typically moved such a parameter by under 0.1, but by up to 0.4, and a frequency by up to 6%. No mode at these wavevectors has a negative Grüneisen parameter.", "Zero-point motion changes the static crystal's volume by +0.56%, and warming to 300 K by a further +4.36%, which makes 48.05 Å³ per atom. That takes the bulk modulus from the static crystal's 12.8 GPa to 10.1. The heat capacity at 300 K is 24.8 J/(K·mol of atoms) at constant volume, and 27.5 at constant pressure.", "The calculated modes' frequencies follow, in cm⁻¹ at the volume of 0 K, with each one's Grüneisen parameter under an even pressure in brackets. At q = (1/4, 0, 0), which stands for 12.5% of the zone: 2 × 22 (3.28), 39 (1.36), 2 × 53 (3.10), 82 (1.42). At q = (1/4, 1/4, 0), which stands for 25.0% of the zone: 27 (3.38), 30 (0.09), 49 (3.17), 49 (2.54), 62 (2.94), 68 (1.19). At q = (1/2, 1/4, 0), which stands for 25.0% of the zone: 36 (3.38), 42 (3.28), 42 (1.41), 47 (1.07), 63 (2.44), 65 (2.28). At q = (1/2, 1/4, 1/4), which stands for 25.0% of the zone: 41 (1.30), 45 (2.46), 45 (0.88), 52 (2.48), 60 (2.77), 63 (2.48). At q = (1/2, 1/2, 1/4), which stands for 12.5% of the zone: 44 (2.46), 2 × 45 (0.91), 51 (2.50), 2 × 63 (2.68). Here q is in the reciprocal axes of the conventional cell.", "In DFT the crystal is stable at the wavevectors that were calculated, near the volume that zero-point motion gives it, and hasn't been tested elsewhere. It is stable throughout the zone in the learned potentials PET-OMAD, PET-MAD and PET-OMat, on structures that the potentials relaxed and DFT didn't. Left out are defects, melting and other changes of phase, and any anharmonicity beyond the modes' shift with strain."], "on_the_method": {"caveats": ["The wavevectors were chosen by the learned potentials PET-OMAD and PET-MAD, which give 54.4 and 45.3 × 10⁻⁶/K for the mean coefficient, on structures that the potentials relaxed and DFT didn't. In our tests such a set typically missed a denser one's mean coefficient by 1%, and one time in ten by 4%.", "The full quasi-harmonic approximation, which lets the crystal soften as it swells and here, as a simplification, takes each frequency as a straight line in the strain, gives 109 × 10⁻⁶/K, which differs by over 15%, and so isn't counted as a result. In our test on alkali halides it was, in PBEsol, 30 to 60% above measurement, and in r²SCAN 10 to 25%, while the first-order value was within 10% in both.", "For the middle third (48 cm⁻¹, 57% on I) those are 2.04 and 16.2, and for the highest (64 cm⁻¹, 58% on I) 2.38 and 18.9. In our test, a finer set of wavevectors typically moved such a parameter by under 0.1, but by up to 0.4, and a frequency by up to 6%."]}}, "run_times": {"this_calculation": ["PBEsol single point, 17 runs: from 1 s (2 atoms, 5×5×5 k-mesh) to 10 s (8 atoms, 36 k-points) on 4 vCPUs (Intel Xeon), summing to 91 s.", "PBEsol relaxation, 2 runs (2 atoms): 3 s (5×5×5 k-mesh, 5 steps) and 3 s (500 k-points, 3 steps) on 4 vCPUs (Intel Xeon).", "The learned potential PET-OMAD, relaxation, and quasi-harmonic phonons in supercells (2-atom unit cell): 19 s on 4 vCPUs (AMD EPYC).", "The learned potential PET-MAD, relaxation, and quasi-harmonic phonons in supercells (2-atom unit cell): 19 s on 4 vCPUs (Intel Xeon).", "The learned potential PET-OMat, relaxation, and quasi-harmonic phonons in supercells (2-atom unit cell): 22 s on 4 vCPUs (AMD EPYC).", "Together these used 10 vCPU-minutes."]}}